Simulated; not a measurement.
{"formula": "Sr2Ir3AuSb4", "space_group": "P-4m2", "property": "Mössbauer parameters", "of": {"nucleus": "197Au"}, "method": {"name": "r²SCAN", "program": "dft", "known_error": "Those of linear gold(I) were 11 to 38% too small, and those of square-planar gold(III) up to 1.9 mm/s off, most of all where the measured one is near zero."}, "notes": ["Spin–orbit coupling is left out, which can move the gradients at and beside Ir, Au and Sb. In our tests it moved some heavy elements' by next to nothing, and Bi's in Bi₂Se₃ by over half."], "structure": {"cell": {"a": 4.691, "c": 10.424}, "sites": [["Sr", "2g", 0, 0.5, 0.25], ["Ir", "1a", 0, 0, 0], ["Ir", "2g", 0, 0.5, 0.6159], ["Au", "1b", 0.5, 0.5, 0], ["Sb", "1c", 0.5, 0.5, 0.5], ["Sb", "1d", 0, 0, 0.5], ["Sb", "2g", 0, 0.5, 0.8661]], "relaxed_in": "r²SCAN", "starting_structure": "a calculated one from the Alexandria database"}, "values": {"sites": {"Au": {"isomer_shift_mm_per_s": null, "quadrupole_splitting_mm_per_s": 0.23, "Vzz_1e21_V_per_m2": 2.13, "asymmetry": 0, "Vzz_axis": "along c"}}}, "ground_state": {"method": "r²SCAN", "program": "dft", "energy_above_hull_meV_per_atom": 107, "magnetic_order": "none"}, "notes_on_the_results": {"notes": ["The parameters are for atoms at rest. Velocities are for the γ ray of 77.3 keV. The splitting has the sign of eQVzz, for the ground level's tabulated quadrupole moment Q of +547 mb (Stone, IAEA, INDC(NDS)-0833, 2021).", "At Au the isomer shift comes out as +1.74 mm/s.", "At Au, a coarser mesh of k-points changes the quadrupole splitting by 0.04 mm/s.", "By Löwdin's projections in the DFT code, Au's d orbitals hold 9.66 electrons, and dxy + dx²−y² − (dxz + dyz)/2 − dz² is 0.00, with z along the axis of Vzz. These counts move charge from anions to cations, so they compare only between sites with like neighbours, and to about 0.03 electron. A positive imbalance makes Vzz more positive, but uneven p orbitals, which aren't counted, often outweigh it.", "The isomer shift is against a source in Pt, from the density at the nucleus by a straight line that is fitted to the measured shifts of 12 sites. It misses those by nearly a fifth of their range, so the shift isn't given as a value."]}, "run_times": {"this_property": ["r²SCAN single point with electric field gradients (10 atoms, 1,690 k-points): 2.3 min on 4 vCPUs (Intel Xeon).", "r²SCAN single point with electric field gradients on a coarser k-mesh as a check (10 atoms, 784 k-points): 72 s on 4 vCPUs (Intel Xeon).", "r²SCAN single point (10 atoms, 384 k-points): 73 s on 4 vCPUs (Intel Xeon).", "Together these used 19 vCPU-minutes."]}}